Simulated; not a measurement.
{"formula": "Mn4ZnC2As", "space_group": "P-6m2", "property": "magnetocrystalline anisotropy and orbital moments", "method": {"name": "r²SCAN with spin–orbit coupling, in the projected form, by second variation, summed by tetrahedra", "program": "dft", "known_error": "On 20 ferromagnetic metals in our tests, given their measured structures and orders, it had the measured easy direction for 16 and the anisotropy constant within a factor of two for 10, but another order can reverse its sign. r²SCAN has no unique form for spins that can tilt. On 60 random magnets with small cells, in the DFT code but with smearing, older PAW data and coarser k-meshes, the spin–orbit part in its multicollinear form, which we trust less, differed from the projected form's by a median of 21%, and had the other sign for 6. In the projected form, second variation came within 10% of self-consistent runs for 56 of the 58 of those that had both."}, "notes": ["The anisotropy is for 0 K, and includes the dipolar energy. We haven't tested the orbital moments against measurements.", "The remaining notes are on the crystal's structure and ground state.", "r²SCAN can give a metal moments that are too large, or that the real one lacks, and can choose the wrong order."], "caution": "The crystal's structure or ground state is in some doubt; see the notes after the results.", "values": {"anisotropy_constant_MJ_per_m3": -0.69, "anisotropy_energy_meV_per_magnetic_atom": -0.098, "easy_plane_at_right_angles_to": "c", "direction_is_clear_of_the_k_point_error": true, "orbital_moments_μB": {"spins along c": {"Mn1": 0.013, "Mn2": 0.008}, "spins along a": {"Mn1": 0.012, "Mn2": 0.011}}}, "structure": {"cell": {"a": 2.986, "c": 11.757}, "sites": [["Mn", "2g", 0, 0, 0.348], ["Mn", "2h", "1/3", "2/3", 0.1749], ["Zn", "1a", 0, 0, 0], ["C", "2i", "2/3", "1/3", 0.2524], ["As", "1d", "1/3", "2/3", 0.5]], "relaxed_in": "r²SCAN", "starting_structure": "a calculated one from the Open Quantum Materials Database"}, "ground_state": {"method": "r²SCAN", "program": "dft", "energy_above_hull_meV_per_atom": 148, "magnetic_order": "antiferromagnetic", "kind_of_order_is_decided_in_this_method": false}, "notes_on_the_results": {"notes": ["In the calculated order, spins are opposed in all of the Mn1–Mn2 pairs at 2.67 Å and in none of the Mn1–Mn1 pairs at 2.99 Å. An element's sites are numbered as they come in the structure. The real crystal's pattern can be another.", "Spin–orbit coupling is added to the collinear state by second variation. In r²SCAN the spin moments within atomic spheres are Mn1 ±2.32, Mn2 ±1.97, Zn ±0.08 μB.", "The spins lie in the plane at right angles to c. Along c they cost 0.098 meV per magnetic atom more, so K = −0.69 MJ/m³, to within about 0.02 from the k-points and how they are summed.", "In meV per magnetic atom, the energy along a less that along c is made of −0.012 from spin–orbit coupling in second variation with smearing, −0.004 from removing the smearing and −0.082 from the dipolar fields between the atoms (without a sample's shape). Half the change in each element's spin–orbit energy is Mn −0.016, Zn −0.003, C +0.000, As +0.006. That splits what two elements cause together equally between them, and would add up to the first part if second order were exact.", "Orbital moments are means over a site's atoms, projected on orthogonalised (Löwdin) atomic orbitals, in second variation, and positive where parallel to the atom's spin.", "The dipolar part is summed over the spin density of the run without spin–orbit coupling. It leaves out each atom's field on itself, taking an atom to be all the points that lie nearest to it. With touching spheres as the atoms, it would be −0.079 meV per magnetic atom, in place of −0.082.", "In its projected form, r²SCAN sees the spin density only along the direction that is being tested, so a tilt of the spins away from that direction has no exchange field.", "The finest k-mesh has 2,352 points. The directions' energies are summed on it by tetrahedra, which have no smearing but converge more slowly with the k-mesh. The density, the spin and orbital moments and the elements' shares have a Gaussian smearing of 0.1 eV. The PAW data and the cutoff, of 528 eV, are the defaults of the DFT code.", "The remaining notes are on the crystal's structure and ground state.", "The magnetic order is undecided, since the lowest states are too close to rank with confidence.", "Against the structure on which the magnetic orders were first compared, the lowest one's relaxation strains the crystal by up to 2.0% and shifts atoms by up to 0.04 Å."]}, "run_times": {"this_property": ["r²SCAN single point (16 atoms, 294 k-points, spin-polarised): 19 s on 4 vCPUs (Intel Xeon).", "NumPy and SciPy, dipolar sum over the spin density: 5 s on 4 vCPUs (Intel Xeon).", "r²SCAN single point with force-theorem magnetic anisotropy, continued from the converged state, 2 runs (16 atoms, 294 k-points, spin-polarised): 81 s and 5.0 min (2,352-point k-mesh for the non-self-consistent bands) on 4 vCPUs (Intel Xeon).", "Together these used 27 vCPU-minutes."]}}